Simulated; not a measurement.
{"formula": "AgRuF7", "space_group": "P2_1/c", "property": "Bader charges", "method": {"name": "r²SCAN, with Bader's analysis of the density", "program": "our DFT code", "known_error": "In our tests on over 100 crystals, our DFT code's and VASP's mean charges of an element differed by 0.01 e in the median, and by about 0.3 e at most, in perchlorates, where our DFT code's match a calculation with all the electrons."}, "notes": ["Sites are numbered by element in the order of the structure's list, and are given only where an element's atoms differ by 0.05 e or more.", "A Bader charge is not an oxidation state: in a salt it's usually smaller, and in an alloy it also counts how the atoms share the space.", "Our own script averages the atoms' charges, and gives any maximum of the density on a bond between two like atoms of a non-metal or metalloid to those atoms.", "The remaining notes are on the crystal's structure and ground state.", "r²SCAN can choose the wrong magnetic order, or give one to a crystal that really has none."], "caution": "The crystal's structure or ground state is in some doubt; see the notes after the results.", "structure": {"cell": {"a": 8.479, "b": 5.48, "c": 12.027, "beta": 112.41}, "sites": [["Ag", "4e", 0.1489, 0.1934, 0.2188], ["Ru", "4e", 0.2839, 0.6981, 0.0587], ["F", "4e", 0.023, 0.6088, 0.7369], ["F", "4e", 0.0485, 0.7491, 0.4988], ["F", "4e", 0.2518, 0.0882, 0.4734], ["F", "4e", 0.2684, 0.5238, 0.193], ["F", "4e", 0.3018, 0.6238, 0.4353], ["F", "4e", 0.313, -0.0092, 0.1519], ["F", "4e", 0.4823, 0.1527, 0.3749]], "relaxed_in": "r²SCAN", "starting_structure": "a calculated one from the Open Quantum Materials Database"}, "values": {"mean_charges_e": {"Ag": 1.33, "Ru": 2.53, "F": -0.55}, "charges_of_unlike_sites_e": {"F1": -0.57, "F2": -0.57, "F3": -0.52, "F4": -0.59, "F5": -0.5, "F6": -0.58, "F7": -0.54}, "mean_basin_volumes_Å3": {"Ag": 15.6, "Ru": 9.4, "F": 14.5}}, "ground_state": {"method": "r²SCAN", "program": "our DFT code", "energy_above_hull_meV_per_atom": 0, "magnetic_order": "antiferromagnetic"}, "notes_on_the_results": {"notes": ["The basins leave out 2% of the cell, where the density is under 0.001 electrons per bohr³.", "The remaining notes are on the crystal's structure and ground state.", "Without a U, the gap in r²SCAN of a compound with moments on an open d shell can be several times too narrow.", "The ground state leaves out spin–orbit coupling, which is strong on Ru, and can change or remove the moments, and with them the order and any gap."]}, "run_times": {"this_property": ["Our DFT code, r²SCAN single point with Bader charges (36 atoms, 90 k-points, spin-polarised): 5.0 min on 16 vCPUs (Intel Xeon)."]}}